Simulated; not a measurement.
{"formula": "Ca3(PO4)2", "space_group": "Amm2", "property": "Bader charges", "method": {"name": "r²SCAN, with Bader's analysis of the density", "program": "our DFT code", "known_error": "In our tests on over 100 crystals, our DFT code's and VASP's mean charges of an element differed by 0.01 e in the median, and by about 0.3 e at most, in perchlorates, where our DFT code's match a calculation with all the electrons."}, "notes": ["A Bader charge is not an oxidation state: in a salt it's usually smaller, and in an alloy it also counts how the atoms share the space.", "Our own script averages the atoms' charges, and gives any maximum of the density on a bond between two like atoms of a non-metal or metalloid to those atoms.", "The remaining notes are on the crystal's structure and ground state.", "The gap in r²SCAN is typically 20 to 30% too narrow, by our tests."], "caution": "The crystal's structure or ground state is in some doubt; see the notes after the results.", "structure": {"cell": {"a": 7.159, "b": 5.564, "c": 8.806}, "sites": [["Ca", "2a", 0, 0, 0], ["Ca", "4c", 0.2716, 0, 0.3161], ["P", "2a", 0, 0, 0.6576], ["P", "2b", 0.5, 0, 0.9564], ["O", "4c", 0.1726, 0, 0.5592], ["O", "4c", 0.3193, 0, 0.0534], ["O", "4d", 0, 0.2262, 0.7657], ["O", "4e", 0.5, 0.2263, 0.8559]], "relaxed_in": "r²SCAN", "starting_structure": "a calculated one from the Materials Project"}, "values": {"mean_charges_e": {"Ca": 1.64, "P": 3.86, "O": -1.58}, "mean_basin_volumes_Å3": {"Ca": 12.1, "P": 2.8, "O": 16.5}}, "ground_state": {"method": "r²SCAN", "program": "our DFT code", "energy_above_hull_meV_per_atom": 89, "magnetic_order": "none"}, "notes_on_the_results": {"notes": ["The remaining notes are on the crystal's structure and ground state.", "The crystal's relaxation began in space group C2 with 13 atoms in the primitive cell, and ended within 0.03 Å of the higher symmetry of space group Amm2.", "The crystal lies 89 meV per atom above another structure of this formula, one from the Materials Project in space group R3.", "Another structure of this formula, a measured one (COD 9005865) in space group R-3m, lies 75 meV per atom below the crystal."]}, "run_times": {"this_property": ["Our DFT code, r²SCAN single point with Bader charges (13 atoms, 245 k-points): 54 s on 4 vCPUs (Intel Xeon)."]}}